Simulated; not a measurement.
{"formula": "EuCr2As2", "space_group": "I4/mmm", "property": "magnetic moments under pressure", "method": {"name": "r²SCAN, from cells of slightly less and more volume with the shape and atoms relaxed, at 0 K", "program": "dft", "known_error": "In our tests of r²SCAN on three strongly magnetic metals, the net moment's fall with pressure was within 12% of the measured one in two of them, but three times too small in YFe₂, and in 29 crystals whose d ln m/d ln V was 1 or more, another meta-GGA found no magnetic order in half, and typically differed by a factor of two in the rest."}, "notes": ["r²SCAN can give V, Cr or Mn moments that are too large, or that the real metal lacks, and may then make it far too soft. In one test, on ten metals in which a third or more of the atoms were of those elements and had at least 1 μB, three bulk moduli were 24 to 43% below the measured ones, and the rest within 18%.", "The remaining notes are on the crystal's structure and ground state.", "r²SCAN puts Eu's filled 4f levels too high, which narrows the gap of a compound of divalent Eu or closes it, and its volume can be 5% too small.", "r²SCAN can give a metal moments that are too large, or that the real one lacks, and can choose the wrong order.", "r²SCAN's large moments on Cr made several metals' volumes over 5% too large in our tests."], "caution": "The crystal's structure or ground state is in some doubt; see the notes after the results.", "structure": {"cell": {"a": 4.045, "c": 12.203}, "sites": [["Eu", "2a", 0, 0, 0], ["Cr", "4d", 0, 0.5, 0.25], ["As", "4e", 0, 0, 0.3728]], "relaxed_in": "r²SCAN", "starting_structure": "a calculated one from the Materials Project"}, "values": {"log_moment_slope_with_log_volume": 0.28, "hydrostatic_bulk_modulus_GPa": 60.9}, "ground_state": {"method": "r²SCAN", "program": "dft", "energy_above_hull_meV_per_atom": 0, "magnetic_order": "antiferromagnetic"}, "notes_on_the_results": {"notes": ["With 2% less and more volume (steps of 0.02 in ln V), and the shape and atoms relaxed, in the same magnetic order, the pressure changes by +1.27 and −1.17 GPa, which is a bulk modulus of 60.9 GPa. Each 1% of volume changes a by 0.30% and c by 0.41%.", "The integral of the spin density's size, which is 2.88 μB per atom, changes by −0.57% when squeezed and by +0.55% when stretched, so d ln m/d ln V is 0.28.", "The remaining notes are on the crystal's structure and ground state.", "In its magnetic order, a distortion shifts atoms by up to 0.01 Å, which is averaged out in the structure that is given."]}, "run_times": {"this_property": ["r²SCAN relaxation in a fixed cell, 6 runs (10 atoms, 432 k-points, spin-polarised): from 14 s (1 step) to 43 s (3 steps) on 16 vCPUs (AMD EPYC), summing to 3.0 min."]}}